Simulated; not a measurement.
{"formula": "K2LiTbCl6", "space_group": "P2_1/c", "property": "relaxed structure and formation energy", "method": {"name": "r²SCAN+rVV10", "program": "our DFT code"}, "notes": ["A learned potential took the relaxation's first steps, and DFT finished it. No distortion of lower symmetry was looked for, except any that an order of spins or orbitals brings, so the crystal may be unstable against one.", "The hull is built from a list of measured and predicted phases of these elements, in the same method. Most of those were relaxed by a learned potential and then loosely by DFT, which in a few left the potential's cell as it was.", "A label such as Cl1 counts that element's sites, in the structure's order.", "The formation energy is relative to bcc K, bcc Li, hcp Tb (taken without spin, though weak 5d moments would lower that metal by about 20 meV per atom in r²SCAN with 4f frozen) and Cl₂ molecules.", "Tb is calculated as trivalent, with its 4f electrons held in the core, so their moment and levels are left out. Its PAW file is pslibrary's, regenerated with an added f projector that was set by agreement with VASP.", "Holding 4f in the core leaves false steps in formation energy from one lanthanide to the next. The energy above the hull mostly cancels these steps. A frozen 4f shell overstates the lanthanides' contraction. In our r²SCAN tests against measured cells, insulators' volumes were typically 2% too large with Pr or Nd and 1 to 2% too small with Dy to Tm, against 0.5% too large with Y, La or Lu.", "The gap in r²SCAN+rVV10 is usually too narrow, but the 4f levels that are left out, above all Pr's and Tb's, can really lie inside a wide gap, and make the real one narrower still."], "values": {"formation_energy_eV_per_atom": -2.462, "energy_above_hull_meV_per_atom": 25, "band_gap_eV": 5.86, "gap_is_direct": true, "least_direct_gap_eV": 5.86, "density_g_per_cm3": 2.94, "volume_Å3_per_atom": 25.82, "magnetic_order_without_4f_moments": "none", "dimensions_of_bonding": 3, "is_polar": false, "nearest_neighbours_Å": {"Li–Cl": 2.54, "Tb–Cl": 2.63, "K–Cl": 3.12}, "neighbours": {"K": "8 Cl at 3.12 to 3.48 Å [1 more Cl at 4.01 Å]", "Li": "6 Cl (2 at 2.54, 2 at 2.59 and 2 at 2.60 Å) [LiCl₆ octahedron]", "Tb": "6 Cl (2 at 2.63 and 4 at 2.64 Å) [TbCl₆ octahedron]", "Cl1": "1 Li at 2.60 Å, 1 Tb at 2.64 Å and 3 K (1 at 3.12, 1 at 3.34 and 1 at 3.45 Å)", "Cl2": "1 Li at 2.59 Å, 1 Tb at 2.64 Å and 3 K (1 at 3.13, 1 at 3.35 and 1 at 3.48 Å)", "Cl3": "1 Li at 2.54 Å, 1 Tb at 2.63 Å and 2 K at 3.12 and 3.15 Å"}, "lowest_mixture_of_other_formulas": [{"formula": "K2TbCl5", "space_group": "Pnma", "share_of_atoms": 0.8, "formation_energy_eV_per_atom": -2.578, "structure_is_from": "the Materials Project"}, {"formula": "LiCl", "space_group": "Fm-3m", "share_of_atoms": 0.2, "formation_energy_eV_per_atom": -2.126, "structure_is_from": "the Materials Project"}], "energy_above_that_mixture_meV_per_atom": 25}, "structure": {"cell": {"a": 7.029, "b": 7.302, "c": 12.227, "beta": 124.63}, "sites": [["K", "4e", 0.2295, 0.0651, 0.7487], ["Li", "2a", 0, 0, 0], ["Tb", "2d", 0.5, 0, 0.5], ["Cl", "4e", 0.153, 0.2038, 0.4568], ["Cl", "4e", 0.2573, 0.7, 0.4585], ["Cl", "4e", 0.328, 0.0155, 0.2447]], "relaxed_in": "r²SCAN+rVV10", "before_relaxation": {"source": "a calculated one from the Alexandria database", "space_group": "P2_1/c", "cell": {"a": 7.22, "b": 7.443, "c": 12.501, "beta": 124.93}, "sites": [["K", "4e", 0.2332, 0.057, 0.7487], ["Li", "2a", 0, 0, 0], ["Tb", "2d", 0.5, 0, 0.5], ["Cl", "4e", 0.1643, 0.2063, 0.4594], ["Cl", "4e", 0.2557, 0.7076, 0.4604], ["Cl", "4e", 0.3244, 0.017, 0.2465]]}}, "notes_on_the_results": {"notes": ["Through its 6 Cl, Li shares corners with 6 Tb. Through its 6 Cl, Tb shares corners with 6 Li. That count leaves out K.", "Another structure of this formula, one from the Materials Project in space group Fm-3m, lies 30 meV per atom above the crystal.", "No moments survive from a start with parallel spins.", "The band gap is direct, at Γ. The valence bands are as high at the zone-boundary point k = (0.5, 0.5, −0.5), to within 0.01 eV. Here k is in the reciprocal axes of the conventional cell."], "on_the_method": {"known_error": "On compounds with a large volume per atom in our tests, it missed measured formation enthalpies by 0.06 eV per atom and volumes by 1.7% on average. Its competing phases and elements may have used any of our builds. Put on one zero, their energies agreed within 0.13 meV per atom in nine of ten, but about one magnetic run in fifty ended in another state."}}, "run_times": {"relaxation_and_ground_state": ["The learned potential PET-OMat, first guess at the structure, which DFT may not use (20 atoms): 7 s on 4 vCPUs (Intel Xeon).", "Our DFT code, r²SCAN+rVV10 single point, 2 runs (20 atoms): 13 s (72 k-points) and 15 s (24 k-points, spin-polarised) on 16 vCPUs (Intel Xeon).", "Our DFT code, r²SCAN+rVV10 relaxation (20 atoms, 24 k-points, 5 steps): 13 s on 16 vCPUs (Intel Xeon).", "Our DFT code, r²SCAN+rVV10 single point with band energies, 3 runs (20 atoms, 24 k-points): from 8 s (bands at 10 k-points) to 16 s (bands at 35 k-points) on 16 vCPUs (Intel Xeon), summing to 38 s.", "Together these used 22 vCPU-minutes."]}}